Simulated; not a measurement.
{"formula": "Ba3BiZr2O9", "space_group": "P-3m1", "property": "electric field gradients and quadrupole couplings", "method": {"name": "r²SCAN", "program": "dft", "known_error": "In our tests on 74 crystals, none a known magnet or with a U, 83 quadrupole couplings lay typically 10% from the measured ones, but small ones can be far off, and in four salts with nearly degenerate d orbitals Fe's Mössbauer splittings were mostly 1.6 to 3 times too large."}, "notes": ["The gradients are for atoms at rest. Vzz is the tensor's principal value of largest size. A coupling is the size of eQVzz/h, for the isotope's tabulated quadrupole moment Q (Stone, IAEA, INDC(NDS)-0833, 2021, and for Bi arXiv:2503.19488). A site's number counts its element's sites in the structure's order. The gradients are calculated with harder PAW data than usual, which can change the gradients at elements other than Bi by about a tenth.", "Spin–orbit coupling is left out, which can move the gradients at and beside Bi. In our tests it moved some heavy elements' by next to nothing, and Bi's in Bi₂Se₃ by over half.", "The gradients are those of the magnetic state, whose order, uneven filling of the orbitals or slight distortion can give a site a gradient or an asymmetry that the structure's symmetry forbids. Where it makes a site's atoms differ, the largest is given. An NQR line leaves out the hyperfine field of that order, which would split it.", "The remaining notes are on the crystal's structure and ground state.", "Without a U, r²SCAN can turn an insulating oxide or halide with moments into a metal.", "r²SCAN can give a metal moments that are too large, or that the real one lacks, and can choose the wrong order."], "caution": "Some of these results are doubtful; see the notes after them.", "structure": {"cell": {"a": 6.028, "c": 7.392}, "sites": [["Ba", "1a", 0, 0, 0], ["Ba", "2d", "1/3", "2/3", 0.3347], ["Bi", "1b", 0, 0, 0.5], ["Zr", "2d", "1/3", "2/3", 0.8399], ["O", "3e", 0.5, 0, 0], ["O", "6i", 0.1718, 0.8282, 0.6746]], "relaxed_in": "r²SCAN", "starting_structure": "a calculated one from the Alexandria database"}, "values": {"sites": {"Ba1": {"Vzz_1e21_V_per_m2": 0.49, "asymmetry": 0.0, "isotope": "137Ba", "quadrupole_coupling_size_MHz": 2.79, "highest_NQR_line_MHz": 1.39}, "Ba2": {"Vzz_1e21_V_per_m2": -0.12, "asymmetry": 0.0, "isotope": "137Ba", "quadrupole_coupling_size_MHz": 0.687, "highest_NQR_line_MHz": 0.344}, "Bi": {"Vzz_1e21_V_per_m2": -0.97, "asymmetry": 0.0, "Vzz_axis": "along c", "isotope": "209Bi", "quadrupole_coupling_size_MHz": 9.86, "highest_NQR_line_MHz": 1.64}, "Zr": {"Vzz_1e21_V_per_m2": 0.46, "asymmetry": 0.0, "isotope": "91Zr", "quadrupole_coupling_size_MHz": 1.97, "highest_NQR_line_MHz": 0.59}, "O1": {"Vzz_1e21_V_per_m2": -0.86, "asymmetry": 0.21, "isotope": "17O", "quadrupole_coupling_size_MHz": 0.532, "highest_NQR_line_MHz": 0.158}, "O2": {"Vzz_1e21_V_per_m2": 4.57, "asymmetry": 0.01, "isotope": "17O", "quadrupole_coupling_size_MHz": 2.83, "highest_NQR_line_MHz": 0.848}}}, "ground_state": {"method": "r²SCAN", "program": "dft", "energy_above_hull_meV_per_atom": 50, "magnetic_order": "ferromagnetic", "kind_of_order_is_decided_in_this_method": false}, "notes_on_the_results": {"notes": ["By Löwdin's projections, Bi's p orbital along the axis of Vzz holds 0.55 electrons, and the two across it 0.55 each on average. These counts move charge from anions to cations, so they compare only between sites with like neighbours, and to about 0.03 electron. In our tests an imbalance of under 0.2 electron followed the gradient poorly.", "At Ba1, Ba2, Zr, O1 and O2, a coarser mesh of k-points may change the gradient by up to a quarter, or by 0.04 × 10²¹ V/m² where it is small.", "The remaining notes are on the crystal's structure and ground state.", "The magnetic order is undecided, since a rougher run with opposed spins, which are slight within the atomic spheres, ended near or below parallel spins and wasn't followed up.", "By the formula's charges, its Bi has a partly filled s shell, so in the real crystal those ions may split into two valences, and have no moments. In our tests the lowest forms of BaBiO₃, SrBiO₃ and BiO₂ had two Bi sites and no moments."]}, "run_times": {"this_property": ["r²SCAN single point with electric field gradients, 2 runs (15 atoms, spin-polarised, 800 eV cutoff): 47 s (448 k-points) and 1.9 min (972 k-points) on 16 vCPUs (AMD EPYC).", "r²SCAN single point (15 atoms, 448 k-points, spin-polarised): 25 s on 16 vCPUs (AMD EPYC).", "Together these used 50 vCPU-minutes."]}}